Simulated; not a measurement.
{"formula": "CsAg2AuS2", "space_group": "C2/m", "property": "spin–orbit splittings at the band edges", "method": {"name": "r²SCAN with spin–orbit coupling", "program": "dft", "known_error": "In our tests on 11 semiconductors with no atom heavier than tellurium, r²SCAN's split-off energies were typically 5% under the measured ones (in Carrier and Wei, arXiv:cond-mat/0403409), while its gaps are usually too narrow, and its spin splittings have had only one test against measurement (Sakano et al., arXiv:1205.3005)."}, "notes": ["The bands, and so the gap, were made self-consistent with spin–orbit coupling, with no atom moved.", "The crystal has an inversion, which with time reversal keeps every level twofold, so no band's spins are split.", "Coordinates of k are in the reciprocal axes of the conventional cell.", "The remaining notes are on the crystal's structure and ground state.", "r²SCAN+rVV10 puts Cu's and Ag's filled d levels too high, so such a compound's gap is typically 0.6 to 1.1 eV too narrow, and can close."], "values": {"r²SCAN_gap_without_the_coupling_eV": 2.01, "r²SCAN_gap_with_the_coupling_eV": 1.94, "valence_top_at": "zone-boundary point k = (0, 0, 0.5)", "conduction_bottom_at": "zone-boundary point k = (0.5, 0.5, 0)", "valence_spin_splitting_meV": 0, "valence_spin_splitting_coefficient_α_eV_Å": 0, "conduction_spin_splitting_meV": 0, "conduction_spin_splitting_coefficient_α_eV_Å": 0}, "structure": {"cell": {"a": 10.511, "b": 5.871, "c": 5.5, "beta": 92.16}, "sites": [["Cs", "2a", 0, 0, 0], ["Ag", "4f", 0.25, 0.25, 0.5], ["Au", "2d", 0, 0.5, 0.5], ["S", "4i", 0.3353, 0, 0.2043]], "relaxed_in": "r²SCAN+rVV10", "starting_structure": "a calculated one from the Open Quantum Materials Database"}, "ground_state": {"method": "r²SCAN+rVV10", "program": "dft", "energy_above_hull_meV_per_atom": 5, "magnetic_order": "none"}, "notes_on_the_results": {"notes": ["Without the coupling, neither edge is a threefold level that lies clear of the other bands, so no split-off energy is given."]}, "run_times": {"this_property": ["r²SCAN single point, 2 runs (6 atoms): 6 s (50 k-points) and 12 s (240 k-points) on 4 vCPUs.", "r²SCAN single point with band energies, 2 runs (6 atoms, 50 k-points): 8 s (bands at 38 k-points) and 14 s (bands at 107 k-points) on 4 vCPUs.", "r²SCAN+SOC single point with band energies (6 atoms, 50 k-points, with a search for the band edges over many further k-points): 11 s on 16 vCPUs (AMD EPYC).", "Together these used 5.6 vCPU-minutes."]}}